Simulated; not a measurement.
{"material": "amorphous SiO₂/largely crystalline HfO₂ with an oxide layer of 50% Ge and 50% Lu, at 10.9×10¹⁴ cations/cm²", "family": "thinner and thicker dipole layers between amorphous silica and largely crystalline hafnia", "design": {"dopant": "Ge", "codopant": "Lu", "share": 50, "cations": 12}, "added_cations_1e14_per_cm2": {"Ge": 5.44, "Lu": 5.44}, "method": "Learned potentials made this structure. NEP89 quenched the two films, and PET-MAD relaxed them, and then, with every mass set to 25 u, melted the middle of the stack at 5000 K, held it at 3200 K for 4.5 ps, cooled it to 1400 K in 9 ps and then to 100 K, and relaxed it. r²SCAN at 500 eV (PAW, Γ point, dipole correction) then relaxed it for up to 12 steps, towards 0.12 eV/Å. Atoms tagged 0 stayed where the potentials put them, and those tagged 2 moved as one body. The undoped stacks' and crystalline oxides' values were calculated beforehand in the DFT code, with the same PAW files. A threshold shift is the vacuum step of a blank, which is the same stack with a layer of HfO₂, less this stack's. The blank's layer has as many cations as this one. What HSE06 adds to the blank is taken from a blank with eight. No cell was tested for whether bonds still join the silica to the hafnia.", "check_against_measurements": "At this dose the method failed its check. With La, Al and Y, mean shifts from the blank were 0.37 V off, where predicting no shift gives 0.29, though the three came out in the measured order. From the stack with no layer, which wasn't the check's zero, they were 0.20 V off. The measured values were interpolated or scaled from other doses, and the other elements and quantities are unchecked at this one. No measured shift was compared for Ge. No measured shift was compared for Lu.", "limits": "There is no silicon channel, gate metal or fixed charge, and the layer was put at the interface by hand. The potentials have no explicit long-range electrostatics. PET-MAD's energies favour large dipoles more than r²SCAN's do, so it probably exaggerates differences between layers. The slab's free faces can set its gap. The melt's height is fixed by an assumed volume for each oxide, which the added thickness mostly repeats.", "note": "This is one small glass. Its step scatters from glass to glass by 0.6 to 1.2 V, depending on the layer, so only the mean of many is a prediction. A state's shares are as the DFT code divides it among the atoms, and another division would give other shares.", "zero_of_the_shifts": "The blank only adds HfO₂ to HfO₂, which should shift nothing, yet its vacuum step lies 0.41 ± 0.05 V from that of the stack with no layer, for an unknown cause. So the zero of these shifts is unsure by about that much, and those from the blank were mostly more negative than the measured ones. This layer's mean shift is negative from the blank and positive from the stack with no layer, so the calculation doesn't show which way it moves a threshold.", "threshold_shift_of_all_cells_V": {"mean": -0.181, "standard_error": 0.082, "cells": 127, "mean_from_the_stack_with_no_layer": 0.219}, "r2SCAN": {"vacuum_step_hafnia_less_silica_eV": -2.018, "slab_gap_eV": 3.878, "highest_filled_state_shares": {"Si": 0.0, "O": 0.89, "Hf": 0.03, "Lu": 0.07, "Ge": 0.0}, "lowest_empty_state_shares": {"Si": 0.02, "O": 0.58, "Hf": 0.05, "Lu": 0.06, "Ge": 0.3}, "threshold_shift_V": 0.502, "largest_force_left_eV_per_angstrom": 0.138, "dopants": {"Ge": {"effective_coordination_number": 4.42, "oxygen_bond_angstrom": 1.798, "share_of_its_oxygens_on_Si": 0.26, "share_of_its_oxygens_on_Hf": 0.43}, "Lu": {"effective_coordination_number": 5.52, "oxygen_bond_angstrom": 2.209, "share_of_its_oxygens_on_Si": 0.31, "share_of_its_oxygens_on_Hf": 0.58}}, "Si_O_Si_bridges": 41, "oxygens_on_one_Si": 14, "O_O_bonds": 0}, "structure_from_the_learned_potentials": {"cell_angstrom": [10.5, 10.5, 30.0], "elements": "Si Si O O O Si O Si Si O O Si O O Si O O O O O O Si O O Si Si Si Si O O O Si O O O O Si O Si O O O O O Si O O O Si O O Si O Si O O Si O O O Si O Si O O O O O Si O Si O Hf O Hf O O O O O O O O O Hf Hf Hf Hf O O O O O O O Hf Hf Hf O O O O O Hf Hf O O O O Hf O Hf O O O Hf O Hf Hf O Hf O O Hf O O O O Hf Hf Hf O Hf O O O O O Hf O Hf O O O Lu O O O O O Lu Ge Ge O Lu O O Ge Ge O O Lu O O O O O O Lu Lu O O O Ge Ge O O", "tags": "110100111011100001001011010000100110001000000011011111000101111100111011111111111121212121222112112221222221222212122122121212212121112121111222111111111111111111111111111111111", "positions_angstrom": [[9.278, 6.82, 11.635], [5.666, 7.497, 9.367], [6.332, 1.3, 5.07], [5.002, 5.307, 15.262], [5.314, 8.679, 8.278], [4.929, 1.329, 5.924], [5.967, 1.641, 12.402], [8.611, 4.185, 10.395], [3.364, 9.875, 11.242], [9.841, 3.925, 6.797], [7.96, 2.928, 11.187], [7.465, 1.543, 11.862], [1.898, 2.972, 11.29], [1.359, 10.039, 5.317], [8.41, 9.022, 7.264], [3.289, 8.158, 5.497], [5.456, 6.79, 6.294], [8.725, 8.328, 11.38], [3.045, 9.826, 7.51], [9.927, 9.384, 6.835], [4.424, 6.551, 9.876], [8.284, 3.799, 7.259], [2.75, 2.578, 13.856], [2.668, 0.619, 12.008], [10.483, 0.13, 5.962], [1.494, 7.666, 11.89], [7.74, 1.018, 5.845], [6.879, 6.454, 6.988], [4.402, 2.863, 6.004], [0.426, 1.409, 6.832], [4.391, 9.147, 12.294], [3.821, 6.833, 6.276], [3.861, 0.31, 5.234], [9.591, 3.171, 17.306], [9.381, 6.589, 13.267], [8.003, 7.577, 6.659], [0.567, 2.962, 7.224], [3.082, 6.84, 7.755], [1.938, 1.952, 12.574], [7.867, 2.301, 6.831], [8.279, 9.181, 8.856], [9.19, 0.723, 5.091], [6.716, 6.516, 8.607], [3.444, 5.372, 5.65], [4.472, 10.071, 8.283], [1.948, 3.514, 6.649], [8.29, 1.35, 13.317], [4.103, 10.359, 9.862], [2.856, 9.693, 5.88], [0.749, 8.642, 13.019], [8.28, 5.695, 10.975], [3.343, 5.744, 8.938], [6.37, 8.354, 10.532], [9.663, 1.871, 14.063], [8.104, 3.951, 8.851], [0.556, 2.949, 8.842], [3.469, 4.04, 6.599], [1.389, 4.174, 15.442], [7.447, 10.14, 6.626], [2.278, 8.707, 10.905], [5.505, 3.989, 16.069], [0.417, 1.617, 13.066], [1.121, 3.8, 10.13], [10.194, 4.21, 10.741], [3.98, 4.497, 8.104], [5.157, 0.792, 7.458], [2.068, 5.083, 9.702], [7.703, 0.229, 10.921], [4.792, 8.976, 13.836], [7.414, 4.981, 6.563], [7.775, 9.186, 10.41], [0.301, 6.904, 11.059], [7.614, 6.709, 20.757], [7.566, 2.847, 19.163], [7.446, 1.274, 20.71], [4.11, 2.41, 19.352], [5.839, 7.845, 21.245], [0.65, 5.154, 19.009], [4.368, 2.79, 15.848], [9.254, 2.633, 21.208], [9.316, 7.855, 21.257], [2.232, 10.491, 21.197], [2.34, 9.579, 24.921], [2.258, 5.323, 21.06], [2.338, 2.895, 23.396], [4.97, 6.784, 17.075], [5.837, 8.144, 23.401], [0.553, 6.354, 20.862], [4.088, 6.74, 22.915], [5.861, 2.602, 21.234], [9.339, 9.575, 24.926], [7.587, 9.262, 23.108], [2.337, 1.519, 24.868], [9.192, 0.103, 20.764], [2.386, 6.588, 12.676], [4.09, 0.23, 24.493], [9.492, 9.149, 19.307], [9.375, 3.877, 19.468], [2.338, 6.769, 24.871], [0.588, 9.262, 23.105], [0.591, 6.741, 22.914], [4.521, 10.393, 14.6], [0.588, 4.012, 23.103], [5.838, 2.896, 23.396], [7.589, 0.228, 24.494], [2.336, 4.327, 24.922], [7.586, 6.742, 22.915], [2.29, 2.557, 21.203], [4.087, 1.491, 22.912], [7.588, 5.479, 24.494], [0.59, 1.49, 22.91], [9.338, 2.895, 23.395], [9.124, 8.788, 15.009], [5.839, 4.324, 24.925], [9.3, 5.3, 20.929], [4.088, 5.479, 24.496], [7.589, 1.491, 22.911], [5.754, 9.191, 19.378], [0.589, 5.478, 24.493], [9.338, 6.766, 24.868], [0.508, 1.172, 20.885], [4.088, 4.013, 23.108], [2.706, 7.923, 20.992], [9.338, 8.145, 23.4], [9.29, 0.107, 17.926], [4.091, 9.265, 23.104], [9.338, 1.515, 24.864], [7.61, 8.225, 19.331], [2.339, 8.145, 23.398], [4.019, 1.063, 20.866], [0.589, 0.23, 24.492], [5.174, 8.844, 17.221], [4.15, 6.394, 20.784], [0.876, 10.394, 19.226], [5.838, 9.573, 24.93], [1.048, 7.216, 15.32], [9.339, 4.325, 24.923], [5.747, 4.669, 17.544], [5.639, 3.782, 19.503], [2.262, 8.706, 17.894], [2.319, 3.714, 19.462], [5.839, 1.513, 24.863], [7.589, 4.013, 23.106], [5.835, 6.764, 24.871], [1.143, 6.912, 17.507], [0.692, 7.911, 19.585], [5.806, 0.024, 21.06], [7.073, 0.017, 15.757], [3.919, 7.973, 14.813], [9.452, 3.498, 14.329], [7.875, 1.43, 17.192], [7.421, 8.853, 15.331], [10.119, 4.049, 15.837], [6.778, 3.002, 15.77], [0.545, 1.269, 17.441], [6.837, 0.388, 18.855], [3.932, 4.909, 19.359], [2.235, 9.205, 19.713], [8.489, 6.575, 17.316], [3.856, 10.039, 19.4], [2.135, 2.973, 17.513], [5.912, 1.455, 14.441], [3.105, 6.325, 16.833], [0.455, 2.513, 19.375], [9.817, 1.275, 15.548], [8.111, 5.621, 18.731], [7.148, 7.306, 16.381], [9.622, 7.838, 17.634], [2.826, 6.036, 14.613], [3.395, 9.608, 16.333], [2.203, 0.909, 16.056], [6.372, 8.544, 13.962], [4.863, 7.222, 19.037], [10.304, 7.773, 14.207], [2.566, 2.649, 15.724], [9.588, 5.673, 16.246], [6.055, 5.288, 20.768]]}, "structure_after_r2SCAN": {"cell_angstrom": [10.5, 10.5, 30.0], "elements": "Si Si O O O Si O Si Si O O Si O O Si O O O O O O Si O O Si Si Si Si O O O Si O O O O Si O Si O O O O O Si O O O Si O O Si O Si O O Si O O O Si O Si O O O O O Si O Si O Hf O Hf O O O O O O O O O Hf Hf Hf Hf O O O O O O O Hf Hf Hf O O O O O Hf Hf O O O O Hf O Hf O O O Hf O Hf Hf O Hf O O Hf O O O O Hf Hf Hf O Hf O O O O O Hf O Hf O O O Lu O O O O O Lu Ge Ge O Lu O O Ge Ge O O Lu O O O O O O Lu Lu O O O Ge Ge O O", "tags": "110100111011100001001011010000100110001000000011011111000101111100111011111111111121212121222112112221222221222212122122121212212121112121111222111111111111111111111111111111111", "positions_angstrom": [[9.22, 6.901, 11.516], [5.655, 7.491, 9.363], [6.332, 1.3, 5.07], [4.921, 5.462, 14.875], [5.314, 8.679, 8.278], [4.929, 1.329, 5.924], [5.885, 1.688, 12.215], [8.586, 4.244, 10.373], [3.285, 9.924, 11.133], [9.841, 3.925, 6.797], [7.895, 3.018, 11.154], [7.396, 1.59, 11.713], [1.952, 3.079, 11.182], [1.359, 10.039, 5.317], [8.41, 9.022, 7.264], [3.289, 8.158, 5.497], [5.456, 6.79, 6.294], [8.658, 8.419, 11.382], [3.045, 9.826, 7.51], [9.927, 9.384, 6.835], [4.42, 6.54, 9.874], [8.284, 3.799, 7.259], [2.828, 2.665, 13.668], [2.633, 0.686, 11.888], [10.483, 0.13, 5.962], [1.386, 7.811, 11.645], [7.74, 1.018, 5.845], [6.879, 6.454, 6.988], [4.402, 2.863, 6.004], [0.426, 1.409, 6.832], [4.174, 9.113, 12.239], [3.821, 6.833, 6.276], [3.861, 0.31, 5.234], [9.521, 3.39, 16.967], [9.402, 6.652, 13.129], [8.003, 7.577, 6.659], [0.567, 2.962, 7.224], [3.082, 6.84, 7.755], [1.954, 2.042, 12.426], [7.867, 2.301, 6.831], [8.279, 9.181, 8.856], [9.19, 0.723, 5.091], [6.716, 6.516, 8.607], [3.444, 5.372, 5.65], [4.472, 10.071, 8.283], [1.948, 3.514, 6.649], [8.294, 1.349, 13.078], [4.138, 10.418, 9.84], [2.856, 9.693, 5.88], [0.656, 8.806, 12.758], [8.229, 5.761, 10.894], [3.34, 5.751, 8.926], [6.33, 8.366, 10.531], [9.605, 1.991, 13.79], [8.104, 3.951, 8.851], [0.556, 2.949, 8.842], [3.469, 4.04, 6.599], [1.284, 4.303, 15.036], [7.447, 10.14, 6.626], [2.177, 8.834, 10.652], [5.457, 4.212, 15.746], [0.43, 1.751, 12.899], [1.092, 3.873, 10.074], [10.171, 4.262, 10.722], [3.98, 4.497, 8.104], [5.157, 0.792, 7.458], [2.01, 5.157, 9.633], [7.602, 0.297, 10.754], [4.675, 9.065, 13.756], [7.414, 4.981, 6.563], [7.711, 9.229, 10.373], [0.198, 7.016, 10.842], [7.566, 6.89, 20.376], [7.509, 3.047, 18.785], [7.395, 1.467, 20.323], [4.079, 2.624, 18.93], [5.8, 8.043, 20.862], [0.556, 5.351, 18.673], [4.306, 3.004, 15.681], [9.189, 2.825, 20.833], [9.271, 8.043, 20.871], [2.222, 10.706, 20.793], [2.289, 9.778, 24.527], [2.193, 5.573, 20.669], [2.287, 3.094, 23.002], [4.834, 7.004, 16.656], [5.787, 8.343, 23.007], [0.457, 6.556, 20.481], [4.037, 6.94, 22.521], [5.793, 2.799, 20.84], [9.289, 9.775, 24.532], [7.537, 9.462, 22.714], [2.287, 1.718, 24.474], [9.155, 0.301, 20.386], [2.305, 6.757, 12.429], [4.039, 0.429, 24.099], [9.45, 9.335, 18.916], [9.311, 4.077, 19.109], [2.288, 6.969, 24.477], [0.538, 9.462, 22.711], [0.54, 6.941, 22.52], [4.368, 10.498, 14.464], [0.537, 4.212, 22.709], [5.788, 3.095, 23.002], [7.539, 0.428, 24.1], [2.285, 4.527, 24.528], [7.536, 6.942, 22.521], [2.262, 2.774, 20.823], [4.036, 1.691, 22.518], [7.538, 5.678, 24.1], [0.54, 1.69, 22.516], [9.288, 3.094, 23.001], [9.043, 8.996, 14.718], [5.789, 4.523, 24.531], [9.227, 5.484, 20.592], [4.037, 5.678, 24.102], [7.539, 1.69, 22.517], [5.737, 9.362, 19.024], [0.538, 5.678, 24.099], [9.288, 6.965, 24.474], [0.462, 1.351, 20.502], [4.038, 4.212, 22.714], [2.728, 8.174, 20.61], [9.288, 8.344, 23.006], [9.222, 0.303, 17.599], [4.041, 9.465, 22.71], [9.288, 1.714, 24.47], [7.567, 8.421, 18.969], [2.289, 8.345, 23.004], [3.99, 1.301, 20.455], [0.539, 0.429, 24.098], [5.331, 9.072, 16.937], [4.112, 6.607, 20.396], [0.859, 10.575, 18.829], [5.787, 9.772, 24.536], [1.002, 7.37, 15.048], [9.288, 4.525, 24.529], [5.711, 4.955, 17.183], [5.603, 4.001, 19.116], [2.322, 8.777, 17.563], [2.264, 3.958, 19.111], [5.789, 1.712, 24.469], [7.538, 4.212, 22.712], [5.785, 6.964, 24.477], [1.119, 7.058, 17.182], [0.665, 8.124, 19.238], [5.728, 0.221, 20.688], [6.981, 0.252, 15.434], [3.945, 8.038, 14.825], [9.332, 3.618, 13.982], [7.826, 1.653, 16.829], [7.342, 9.063, 15.076], [10.012, 4.228, 15.458], [6.701, 3.199, 15.44], [0.457, 1.499, 17.121], [6.788, 0.601, 18.506], [3.9, 5.098, 19.029], [2.218, 9.402, 19.336], [8.417, 6.738, 16.954], [3.804, 10.33, 18.869], [2.037, 3.267, 17.197], [5.655, 1.641, 14.218], [3.013, 6.285, 16.576], [0.397, 2.713, 19.033], [9.744, 1.461, 15.297], [8.06, 5.809, 18.394], [7.083, 7.455, 16.033], [9.568, 7.981, 17.303], [2.729, 6.142, 14.342], [3.529, 10.064, 16.44], [2.16, 1.143, 15.86], [6.274, 8.732, 13.737], [4.764, 7.45, 18.656], [10.241, 7.951, 13.981], [2.51, 2.871, 15.479], [9.492, 5.842, 15.873], [6.014, 5.494, 20.393]]}, "run_times": ["melt and quench of 2 cells with the learned potential PET-MAD, 64 runs (177 atoms): 4,263 to 6,006 s each on 4 vCPUs (AMD EPYC).", "r²SCAN relaxation, 127 runs (177 atoms): 154 to 1,325 s each on 16 vCPUs (AMD EPYC, Intel Xeon).", "HSE06 single point, 4 runs (177 atoms): 616 to 988 s each on 16 vCPUs (AMD EPYC, Intel Xeon).", "r²SCAN relaxation (177 atoms): 655 s on 16 vCPUs (Intel Xeon)."]}